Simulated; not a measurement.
{"formula": "NaAm2S3", "space_group": "Immm", "property": "magnetic ground state among collinear orders", "method": {"name": "r²SCAN", "program": "dft", "known_error": "On compounds of Ce, Yb and the actinides in our tests, it told rightly whether a magnet has a net moment or is an antiferromagnet in 29 of 41, and gave moments to 30 of 43 that have no magnetic order."}, "notes": ["The moments are spins alone, and a site's is that within a sphere whose radius is about 0.4 of its atom's shortest bond.", "A label such as S1 counts that element's sites, in the structure's order.", "The values with spin–orbit coupling rest on a further run, with no atom moved and the spins started along c. All the others leave it out.", "The polarisation is averaged over about 0.1 eV.", "Nearly all the compounds of Am from which the hull is built are copies of like elements' compounds, so a missing competing phase is likelier than usual.", "A partly filled 5f shell has several states in r²SCAN, and a calculation can end in one that is up to 0.1 eV per atom above the lowest, with another gap and another ranking of the magnetic orders. In our tests, r²SCAN's volumes for metals with moments on americium ran from 4 to 15% too large. In our tests against measurement, r²SCAN bound trivalent americium too weakly, by about 0.8 eV for each Am atom, and tetravalent by 0.4. So it can make americium divalent where it really isn't.", "The moments on americium are the spins alone, without the orbital moment. In trivalent americium, the usual kind, the orbital moment cancels the spin, so americium may really have no moment.", "The fillings of the 5f orbitals in these states weren't compared, so some of the difference between them may not be a coupling of the spins.", "r²SCAN can give a metal moments that are too large, or that the real one lacks, and can choose the wrong order."], "caution": "Some of these results are doubtful; see the notes after them.", "values": {"magnetic_order": "ferromagnetic", "kind_of_order_is_decided_in_this_method": true, "net_moment_μB_per_formula_unit": 13.0, "magnetisation_T": 1.05, "site_moments_μB": {"Am": 6.16, "S1": -0.09, "S2": -0.1}, "spin_polarisation_at_fermi_level_percent": 100, "whole_band_gap_of_the_insulating_spin_eV": 3.27, "with_spin_orbit": {"sizes_of_spin_moments_μB": {"Am": 5.95}, "net_spin_moment_μB_per_formula_unit": 12.7}, "without_it_on_the_same_k_points": {"sizes_of_spin_moments_μB": {"Am": 6.16}, "net_spin_moment_μB_per_formula_unit": 13.0}, "list_of_orders": [{"order": "parallel spins", "energy_meV_per_magnetic_atom": 0}, {"order": "spins opposed in all of the Am–Am pairs at 4.03 Å, none at 4.10 Å, none at 5.71 Å and all at 5.75 Å", "energy_meV_per_magnetic_atom": 41}, {"order": "spins opposed in half of the Am–Am pairs at 4.03 Å, 1/6 at 4.10 Å, half at 5.71 Å and half at 5.75 Å", "energy_meV_per_magnetic_atom": 46}, {"order": "spins opposed in none of the Am–Am pairs at 4.03 Å, 1/3 at 4.10 Å, all at 5.71 Å and none at 5.75 Å", "energy_meV_per_magnetic_atom": 52}, {"order": "spins opposed in all of the Am–Am pairs at 4.03 Å, 1/3 at 4.10 Å, all at 5.71 Å and all at 5.75 Å", "energy_meV_per_magnetic_atom": 92}]}, "structure": {"cell": {"a": 4.097, "b": 5.708, "c": 12.305}, "sites": [["Na", "2a", 0, 0, 0], ["Am", "4i", 0, 0, 0.3363], ["S", "2d", 0.5, 0, 0.5], ["S", "4j", 0.5, 0, 0.1775]], "relaxed_in": "r²SCAN", "starting_structure": "a calculated one, made by putting other elements into a structure from the Materials Project or the Crystallography Open Database, with its cell estimated from like compounds, by learned potentials and a fit to DFT's volumes"}, "ground_state": {"method": "r²SCAN", "program": "dft", "energy_above_hull_meV_per_atom": 0}, "notes_on_the_results": {"notes": ["By their coarse meshes of k-points, the list's energies can be several meV off.", "The pairs that S bridges at over 140° are Am–S–Am at 5.71 Å (173°) and 5.75 Å (180°).", "This is the lowest state found from 11 collinear starts. The list's distances and energies, per Am, are from rougher runs with fewer k-points, on the structure relaxed from parallel spins. With the two compared states relaxed and with the full k-points, the best other state lies 38 meV per Am higher. The list leaves out further states, from +80 up.", "It is a half-metal, with its gap in the minority spin. DFT can miss strong correlation in the 5f bands of americium, so the real states at the Fermi level may be quite different."]}}